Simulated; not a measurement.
{"formula": "K2MgZrSe4", "space_group": "P2/m", "property": "effective masses", "method": {"name": "r²SCAN+rVV10 without spin–orbit coupling or phonons, as the bare bands' conductivity masses, averaged over each edge's carriers at 300 K", "program": "The DFT code and BoltzTraP2 26.3.1", "known_error": "In our tests against HSE06 with spin–orbit coupling, r²SCAN's mean masses were 8% off for the electrons of 12 semiconductors and 13% off for the holes of nine, which were mostly too light."}, "notes": ["A carrier's mass is the harmonic mean over directions.", "The distance to the next band is the least at one k-point, among the states within 0.1 eV of the edge.", "The remaining notes are on the crystal's structure and ground state.", "The gap in r²SCAN+rVV10 is typically 20 to 30% too narrow, by our tests."], "structure": {"cell": {"a": 6.924, "b": 3.983, "c": 7.846, "beta": 107.21}, "sites": [["K", "1a", 0, 0, 0], ["K", "1e", 0.5, 0.5, 0], ["Mg", "1f", 0, 0.5, 0.5], ["Zr", "1g", 0.5, 0, 0.5], ["Se", "2m", 0.2379, 0, 0.6943], ["Se", "2n", 0.2732, 0.5, 0.2991]], "relaxed_in": "r²SCAN+rVV10", "starting_structure": "a calculated one from the Alexandria database"}, "values": {"electron_mass_mₑ": 0.6, "electron_masses_by_direction_mₑ": {"along b": 0.25, "along [101]": 1.1, "at 8° from [10−1]": 12}, "electron_density_of_states_mass_mₑ": 1.2, "effective_density_of_conduction_states_at_300_K_per_cm3": 3.3e+19, "conduction_bottom_at": "Γ", "distance_to_the_next_conduction_band_eV": 1.05, "hole_mass_mₑ": 0.9, "hole_masses_by_direction_mₑ": {"at 2° from a": 0.58, "along b": 0.73, "at 2° from the normal to the ab plane": 4.1}, "hole_density_of_states_mass_mₑ": 2.1, "effective_density_of_valence_states_at_300_K_per_cm3": 7.9e+19, "valence_top_at": "Γ", "distance_to_the_next_valence_band_eV": 0.0}, "ground_state": {"method": "r²SCAN+rVV10", "program": "dft", "energy_above_hull_meV_per_atom": 0, "magnetic_order": "none"}, "run_times": {"this_property": ["r²SCAN+rVV10 single point with band energies, 5 runs (8 atoms, 48 k-points): from 7 s (bands at 80 k-points) to 19 s (bands at 320 k-points) on 16 vCPUs (Intel Xeon), summing to 70 s.", "r²SCAN+rVV10 single point with band energies (8 atoms, 48 k-points, bands at 1 k-point): 9 s on 4 vCPUs (Intel Xeon).", "BoltzTraP2, band interpolation and Boltzmann transport (8 atoms, 4 bands, 566 irreducible k-points): 5 s on 4 vCPUs (AMD EPYC).", "Together these used 20 vCPU-minutes."]}}